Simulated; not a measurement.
{"formula": "Zr2Sb", "space_group": "P-62m", "property": "Mössbauer parameters", "of": {"nucleus": "121Sb"}, "method": {"name": "r²SCAN", "program": "dft", "known_error": "In our tests its isomer shifts missed 16 measured ones by 0.5 mm/s on average, and its quadrupole couplings missed 83 measured ones of various elements, three of them Sb's, by 10% in the median."}, "notes": ["The parameters are for atoms at rest. Velocities are for the γ ray of 37.13 keV. The coupling is eQVzz, for the ground level's tabulated quadrupole moment Q of −543 mb (Stone, IAEA, INDC(NDS)-0833, 2021). A site's number counts its element's sites in the structure's order.", "The isomer shift is against InSb, from the density at the nucleus by a straight line that is fitted to the measured shifts of 16 sites. In our tests that line put InSb itself at +0.47 mm/s, and not at zero. How well it ranks similar crystals hasn't been tested.", "Spin–orbit coupling is left out, which can move the gradients at and beside Sb. In our tests it moved some heavy elements' by next to nothing, and Bi's in Bi₂Se₃ by over half."], "caution": "The crystal's structure or ground state is in some doubt; see the notes after the results.", "structure": {"cell": {"a": 7.689, "c": 4.013}, "sites": [["Zr", "3f", 0.4065, 0, 0], ["Zr", "3g", 0.7428, 0, 0.5], ["Sb", "1a", 0, 0, 0], ["Sb", "2d", "1/3", "2/3", 0.5]], "relaxed_in": "r²SCAN", "starting_structure": "a calculated one from the Alexandria database"}, "values": {"sites": {"Sb1": {"isomer_shift_mm_per_s": 2.21, "quadrupole_coupling_mm_per_s": 4.76, "Vzz_1e21_V_per_m2": -10.8, "asymmetry": 0, "Vzz_axis": "along c"}, "Sb2": {"isomer_shift_mm_per_s": 2.33, "quadrupole_coupling_mm_per_s": -2.12, "Vzz_1e21_V_per_m2": 4.83, "asymmetry": 0, "Vzz_axis": "along c"}}, "mean_isomer_shift_mm_per_s": 2.29}, "ground_state": {"method": "r²SCAN", "program": "dft", "energy_above_hull_meV_per_atom": 45, "magnetic_order": "none"}, "notes_on_the_results": {"notes": ["By Löwdin's projections, Sb1's valence shell holds 1.42 s and 3.68 p electrons, of which the p orbital along the axis of Vzz holds 1.22 electrons, and the two across it 1.23 each on average; Sb2's valence shell holds 1.47 s and 3.77 p electrons, of which the p orbital along the axis of Vzz holds 1.24 electrons, and the two across it 1.26 each on average. These counts move charge from anions to cations, so they compare only between sites with like neighbours, and to about 0.03 electron. In our tests an imbalance of under 0.2 electron followed the gradient poorly. In a few test crystals an s electron was worth about −19 mm/s of shift, and a p electron +1.", "The remaining notes are on the crystal's structure and ground state.", "The crystal lies 45 meV per atom above another structure of this formula, one from the Materials Project in space group I4/mmm."]}, "run_times": {"this_property": ["r²SCAN single point with electric field gradients (9 atoms, 2,420 k-points): 25 s on 16 vCPUs (Intel Xeon).", "r²SCAN single point with electric field gradients (9 atoms, 1,296 k-points): 72 s on 4 vCPUs (Intel Xeon).", "r²SCAN single point (9 atoms, 588 k-points): 64 s on 4 vCPUs (Intel Xeon).", "Together these used 16 vCPU-minutes."]}}